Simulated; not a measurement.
{"formula": "OsSe2Br12", "space_group": "C2/m", "property": "altermagnetism and spin splitting", "method": {"name": "r²SCAN+rVV10", "program": "dft", "known_error": "Its classing of a given order agreed with a second analysis for all 137 antiferromagnets in our tests, so it is as sure as the calculated order and structure."}, "notes": ["In the calculated order, spins are opposed in all of the Os–Os pairs at 6.43 Å and in none at 8.94 Å. The real crystal's pattern can be another.", "The values leave out spin–orbit coupling.", "The remaining notes are on the crystal's structure and ground state.", "Without a U, the gap in r²SCAN+rVV10 of a compound with moments on an open d shell can be several times too narrow.", "The magnetic orders were compared without spin–orbit coupling, which is strong on Os, and can change which is lowest.", "r²SCAN+rVV10 can choose the wrong magnetic order, or give one to a crystal that really has none."], "values": {"is_altermagnet": false, "largest_spin_moment_within_a_sphere_μB": 1.22}, "structure": {"cell": {"a": 14.012, "b": 11.118, "c": 6.427, "beta": 114.08}, "sites": [["Os", "2a", 0, 0, 0], ["Se", "4i", 0.2837, 0, 0.2804], ["Br", "4i", 0.1213, 0, 0.8074], ["Br", "4i", 0.3597, 0, 0.6851], ["Br", "8j", 0.1095, 0.1572, 0.2643], ["Br", "8j", 0.1246, 0.3373, 0.7915]], "relaxed_in": "r²SCAN+rVV10", "starting_structure": "a calculated one from the Materials Project"}, "ground_state": {"method": "r²SCAN+rVV10", "program": "dft", "energy_above_hull_meV_per_atom": 2, "magnetic_order": "antiferromagnetic"}, "notes_on_the_results": {"notes": ["It isn't an altermagnet, since a translation takes one spin's atoms to the other's, which makes the two spins' bands the same at every k-point. None of the orders that were searched is one."]}}